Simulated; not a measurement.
{"formula": "CuIr2Te4", "space_group": "Fd-3m", "property": "optical response and colour of a metal", "method": {"name": "r²SCAN", "program": "dft", "known_error": "In our tests on 21 metals, its reflectance near 633 nm missed the measured one by 4 percentage points in the median, but by 19 to 28 in copper, TiN and AuAl₂, and in an earlier test by 38 in VN."}, "notes": ["The spectrum is that of independent particles, without local fields or spin–orbit coupling. The free electrons' damping isn't calculated, but taken as 0.1 eV. The transitions between bands are smeared by 0.1 eV, and their lifetimes, which would smooth peaks and dips, are left out.", "A reflectance is a flat surface's at normal incidence, and the colour is that of its mirror reflection in daylight. They and ε are means over polarisations. The film is free-standing and has that mean ε, and the sunlight is AM1.5G. The sphere is far smaller than the wavelength, and a value for a range is a mean over photon energy.", "The lowest plasmon is taken as the first energy at which ε₁ rises through zero with an ε₂ under 2, or under 5 if that zero is sharp. The strongest peak of energy loss can lie far higher. Over 8 eV ε₁ often grazes zero, so the plasmon can be many eV wide, and another zero could have counted. Its energy hasn't been tested against measurement."], "caution": "The crystal's structure or ground state is in some doubt; see the notes after the results.", "values": {"unscreened_plasma_energy_of_free_electrons_eV": 2.29, "lowest_plasmon_eV": 18.58, "interband_onset_eV": null, "reflectance_percent": {"450 nm": 47, "550 nm": 42, "633 nm": 42, "650 nm": 42}, "permittivity_at_633_nm": {"ε1": 13, "ε2": 13}, "interband_ε2": {"0.5 eV": 13, "0.75 eV": 22, "1 eV": 19, "1.25 eV": 5.5, "1.5 eV": 6.5, "2 eV": 14, "3 eV": 15, "5 eV": 9.9}, "colour_CIELAB": {"L*": 71, "a*": 2, "b*": -5, "C*": 5}, "sunlight_absorbed_by_an_opaque_piece_percent": 59, "daylight_through_a_10_nm_film_percent": 30, "absorption_of_a_small_sphere_in_water_um2_per_um3": {"400 to 700 nm": 11, "700 to 1350 nm": 5.7}, "mean_interband_ε2_from_800_to_2500_nm": 13}, "structure": {"origin_choice": 2, "cell": {"a": 11.063}, "sites": [["Cu", "8a", 0.125, 0.125, 0.125], ["Ir", "16d", 0.5, 0.5, 0.5], ["Te", "32e", 0.2602, 0.2602, 0.2602]], "relaxed_in": "r²SCAN", "starting_structure": "a calculated one from the Open Quantum Materials Database"}, "ground_state": {"method": "r²SCAN", "program": "dft", "energy_above_hull_meV_per_atom": 7, "magnetic_order": "none"}, "notes_on_the_results": {"notes": ["The mean ε₁ first rises through zero at 0.47 eV, but with an ε₂ of 17 that is too damped to count as a plasmon. The lowest zero that is sharp, or has little loss, is the plasmon at 18.58 eV.", "Up to 8 eV, the mean ε₂ of the transitions between bands has local peaks of 22 at 0.8 eV, 18 at 2.8 eV and 12 at 5.3 eV. It is already over 1 at 0.3 eV, the lowest energy that is looked at, so no onset is given. A clear window, in which it stays under 1 just above the plasmon, is looked for only where the plasmon lies under 5 eV.", "Between 0.5 and 5 eV, a small sphere of it in water absorbs with its most prominent peak at 3.80 eV, where its cross-section for each volume is 36 μm² per μm³ and ε is 1.6 + 7.9i. The sphere's plasmon needs ε₁ near −3.5 and a small ε₂.", "The remaining notes are on the crystal's structure and ground state.", "Spin–orbit coupling takes the ground state's density of states at the Fermi level from 0.59 to 0.34 per eV per atom. So large a change may come from a sharp peak, and is then unreliable."]}, "run_times": {"this_property": ["r²SCAN single point with independent-particle optics (14 atoms, 6×6×6 k-mesh, 232 bands, k·p interpolation between the k-points): 91 s on 4 vCPUs (Intel Xeon)."]}}